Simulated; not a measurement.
{"formula": "Mg(OH)2", "space_group": "P-3m1", "property": "the elastic constants, and the bulk, shear and Young's moduli", "method": {"name": "small strains, starting from the crystal as relaxed in optB88-vdW", "program": "VASP 6.6.1", "run_in": "optB88-vdW", "as_run": ["VASP strained the relaxed crystal, in optB88-vdW."], "by_quantity": ["bulk modulus: optB88-vdW, Hill's mean"], "in_general": "The cell is strained slightly along each independent direction, its atoms are relaxed, and the elastic constants are read from the stresses, in the ground state's own method and magnetic order. The moduli are Hill's means for a dense polycrystal at 0 K. They say how a perfect crystal gives at first, and nothing of when it yields or breaks. Our DFT code, VASP or ABINIT gives the forces and stresses, and our own scripts fit the constants to them. Outside our DFT code they also relax the atoms, and they correct VASP's stress for its cutoff."}, "notes": ["VASP strained the relaxed crystal, in optB88-vdW."], "values": {"bulk_modulus_in_GPa": 52, "shear_modulus_in_GPa": 39, "Young's_modulus_in_GPa": 95}, "structure": {"cell": {"a": 3.164, "c": 4.699}, "sites": [["Mg", "1a", 0, 0, 0], ["O", "2d", "1/3", "2/3", 0.2216], ["H", "2d", "1/3", "2/3", 0.4279]], "relaxed_in": "optB88-vdW", "starting_structure": "a measured one from the Crystallography Open Database"}, "notes_on_the_results": {"notes": ["Elastic constants in GPa (atoms relaxed under strains of about 1%, x along a and y in the plane of a and b): C₁₁ = 161, C₁₂ = 45.5, C₁₃ = 13.2, C₃₃ = 64.2, C₄₄ = 26.2, C₁₄ = −1.6.", "A polycrystal, by Hill's mean: bulk modulus 52.3 GPa, shear modulus 39.5 GPa, Young's modulus 94.6 GPa, Poisson's ratio 0.20."]}, "run_times": {"this_calculation": ["The learned potential PET-OMat, finite-difference Hessian to precondition DFT's relaxation, 5 runs (5 atoms): 8 to 10 s each on 4 vCPUs (AMD EPYC), summing to 45 s.", "VASP, optB88-vdW relaxation in a fixed cell for the elastic constants, 5 runs (5 atoms, 450 k-points): from 18 s (1 step) to 73 s (3 steps) on 16 vCPUs, summing to 4.1 min.", "Together these used 69 vCPU-minutes."]}}